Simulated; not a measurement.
{"series": "Al(Me-amd)Cl2* → AlCl2* + Me-amd* (Me-amd is N,N'-dimethylacetamidinate, C4H9N2), on the clean faces of conductors", "what_changes": "the face", "about": "These values are gathered from the members' own records, and the series may have further members that aren't given here. A pair of members is compared in the methods that have both. The methods disagree on it if two put it in opposite orders, each by more than any stated margin, and it's otherwise too close to tell if one is within that margin. Signs are counted likewise. A percentage is null where the mean size is within the margin. Agreement between methods doesn't show that they're right.", "quantities": [{"quantity": "the reaction's energy, in eV", "methods_and_checks": ["Plane-wave PAW DFT. rev-vdW-DF2 made the structures and vibrations, from starts that learned potentials proposed, and r²SCAN+rVV10, optB88-vdW and RPBE are single points on those structures. optB88-vdW is close kin to rev-vdW-DF2, so their agreement shows little, and RPBE has no dispersion, so it binds large fragments too weakly. A star marks what is adsorbed. Each fragment is alone in its cell on a clean face, where a film that grows is crowded and rough. Energies are electronic, with no zero-point energy unless they say so. Against 9 binding energies of H, O and small molecules on Ru, Rh and Ir, derived from measurements, the mean absolute error was 0.33 eV (29% of the mean size) in rev-vdW-DF2, 0.49 (43%) in r²SCAN+rVV10, 0.33 (29%) in optB88-vdW and 0.29 (25%) in RPBE. In rev-vdW-DF2, all of them were too strong. RPBE's error is mostly that of NH₃ and two alkanes, which it binds too weakly or not at all. In rev-vdW-DF2, 7 differences between them of over 0.2 eV (0.61 on average) were 25% off, and 100% had the right sign. So rev-vdW-DF2 missed our pass mark (0.2 eV and 25%, with differences under 50% off and 85% right in sign). Trends between faces are barely tested. No measured case had a halogen, a precursor or a large ligand, or was on Mo or a compound. In all 26 whole reactions that were checked against tabulated enthalpies (of metal halides, carbonyls and RuO₄), all four methods put the way from the gaseous precursor to the film too far uphill, by a mean 1.6 to 1.9 eV a molecule (47% to 57% of the mean size). Their spread doesn't show this error, and how it's shared among the steps is unknown."], "members": [{"member": "Al₃Sc(111)", "note": "Al(Me-amd)Cl2* has a pose 0.14 eV lower in rev-vdW-DF2 that counts as broken, though its Al–Cl distance is only 3.10 Å, so its energy depends on where a bond is taken to end.", "rev-vdW-DF2": -0.08, "r²SCAN+rVV10": -0.12, "optB88-vdW": -0.02, "RPBE": 0.27}, {"member": "CoAl(110)", "rev-vdW-DF2": 0.09, "r²SCAN+rVV10": 0.05, "optB88-vdW": 0.17, "RPBE": -0.24}, {"member": "IrAl(110)", "rev-vdW-DF2": 0.13, "r²SCAN+rVV10": 0.09, "optB88-vdW": 0.26, "RPBE": -0.13}, {"member": "NiAl(100)", "rev-vdW-DF2": 0.42, "r²SCAN+rVV10": 0.58, "optB88-vdW": 0.4, "RPBE": 0.1}, {"member": "NiAl(110)", "rev-vdW-DF2": 0.39, "r²SCAN+rVV10": 0.35, "optB88-vdW": 0.44, "RPBE": 0.18}, {"member": "Ni₂Al₃(10-11)", "rev-vdW-DF2": 0.22, "r²SCAN+rVV10": 0.36, "optB88-vdW": 0.24, "RPBE": -0.58}, {"member": "RhAl(110)", "rev-vdW-DF2": 0.2, "r²SCAN+rVV10": 0.27, "optB88-vdW": 0.25, "RPBE": -0.11}, {"member": "RuAl(100)", "rev-vdW-DF2": 0.41, "r²SCAN+rVV10": 0.54, "optB88-vdW": 0.4, "RPBE": 0.13}, {"member": "RuAl(110)", "rev-vdW-DF2": 0.16, "r²SCAN+rVV10": 0.25, "optB88-vdW": 0.21, "RPBE": -0.18}, {"member": "η₂-CuAl(001)", "rev-vdW-DF2": -0.06, "r²SCAN+rVV10": -0.02, "optB88-vdW": -0.06, "RPBE": -0.04}, {"member": "θ-CuAl₂(001)", "rev-vdW-DF2": 0.2, "r²SCAN+rVV10": 0.29, "optB88-vdW": 0.16, "RPBE": -0.45}, {"member": "θ-CuAl₂(101)", "rev-vdW-DF2": 0.44, "r²SCAN+rVV10": 0.6, "optB88-vdW": 0.47, "RPBE": 0.29}], "agreement": {"margin": 0.05, "all methods but RPBE": {"on_each_member's_sign": {"agree": 9, "disagree": 0, "too_close_to_tell": 3}, "on_each_pair's_order": {"agree": 45, "disagree": 1, "too_close_to_tell": 20}}, "all methods": {"on_each_member's_sign": {"agree": 4, "disagree": 7, "too_close_to_tell": 1}, "on_each_pair's_order": {"agree": 28, "disagree": 24, "too_close_to_tell": 14}}, "r²SCAN+rVV10 against rev-vdW-DF2": {"on_each_member's_sign": {"agree": 10, "disagree": 0, "too_close_to_tell": 2}, "on_each_pair's_order": {"agree": 51, "disagree": 0, "too_close_to_tell": 15}, "mean_difference": 0.06, "mean_absolute_difference_as_percent_of_the_mean_size": 37.1, "mean_absolute_difference_in_changes_between_members_as_percent_of_their_mean_size": 45.6}, "optB88-vdW against rev-vdW-DF2": {"on_each_member's_sign": {"agree": 11, "disagree": 0, "too_close_to_tell": 1}, "on_each_pair's_order": {"agree": 46, "disagree": 1, "too_close_to_tell": 19}, "mean_difference": 0.0333, "mean_absolute_difference_as_percent_of_the_mean_size": 19.3, "mean_absolute_difference_in_changes_between_members_as_percent_of_their_mean_size": 26.3}, "RPBE against rev-vdW-DF2": {"on_each_member's_sign": {"agree": 4, "disagree": 7, "too_close_to_tell": 1}, "on_each_pair's_order": {"agree": 30, "disagree": 20, "too_close_to_tell": 16}, "mean_difference": -0.273, "mean_absolute_difference_as_percent_of_the_mean_size": 143.6, "mean_absolute_difference_in_changes_between_members_as_percent_of_their_mean_size": 151.3}}}, {"quantity": "the barrier, as the rise from the reactants to the highest of them, the top and the products, in eV", "methods_and_checks": ["Plane-wave PAW DFT. rev-vdW-DF2 made the structures and vibrations, from starts that learned potentials proposed, and r²SCAN+rVV10, optB88-vdW and RPBE are single points on those structures. optB88-vdW is close kin to rev-vdW-DF2, so their agreement shows little, and RPBE has no dispersion, so it binds large fragments too weakly. A star marks what is adsorbed. Each fragment is alone in its cell on a clean face, where a film that grows is crowded and rough. Energies are electronic, with no zero-point energy unless they say so. Against 15 barriers of small molecules on Ru, Rh, Ir and NiAl, derived from measurements (three are those of functionals that match molecular beams, one of them RPBE), the mean absolute error was 0.41 eV (46% of the mean size) in rev-vdW-DF2, 0.50 (55%) in r²SCAN+rVV10, 0.35 (39%) in optB88-vdW and 0.16 (18%) in RPBE. On average rev-vdW-DF2 put the 7 from the gas 0.56 eV (77%) too low, the 5 splittings on the surface 0.29 eV (31%) too low and the 3 recombinations 0.28 eV (22%) too high. In rev-vdW-DF2, 29 differences between them of over 0.2 eV (0.87 on average) were 58% off, and 86% had the right sign. So rev-vdW-DF2 missed our pass mark (0.2 eV and 25%, with differences under 50% off and 85% right in sign). RPBE met it. Trends between faces are barely tested. No measured case had a halogen, a precursor or a large ligand, or was on Mo or a silicide. In all 26 whole reactions that were checked against tabulated enthalpies (of metal halides, carbonyls and RuO₄), all four methods put the way from the gaseous precursor to the film too far uphill, by a mean 1.6 to 1.9 eV a molecule (47% to 57% of the mean size). Their spread doesn't show this error, and how it's shared among the steps is unknown."], "members": [{"member": "Al₃Sc(111)", "note": "Al(Me-amd)Cl2* has a pose 0.14 eV lower in rev-vdW-DF2 that counts as broken, though its Al–Cl distance is only 3.10 Å, so its energy depends on where a bond is taken to end.", "rev-vdW-DF2": 0.34, "r²SCAN+rVV10": 0.42, "optB88-vdW": 0.36, "RPBE": 0.46}, {"member": "CoAl(110)", "rev-vdW-DF2": 0.17, "r²SCAN+rVV10": 0.3, "optB88-vdW": 0.17, "RPBE": 0.0}, {"member": "IrAl(110)", "note": "The minimum just after the top lies 0.37 eV below the products apart, so the way back from there is that much higher.", "rev-vdW-DF2": 0.16, "r²SCAN+rVV10": 0.19, "optB88-vdW": 0.26, "RPBE": 0.03}, {"member": "NiAl(100)", "note": "The minimum just after the top lies 0.25 eV below the products apart, so the way back from there is that much higher.", "rev-vdW-DF2": 0.73, "r²SCAN+rVV10": 0.82, "optB88-vdW": 0.75, "RPBE": 0.45}, {"member": "NiAl(110)", "rev-vdW-DF2": 0.39, "r²SCAN+rVV10": 0.35, "optB88-vdW": 0.44, "RPBE": 0.54}, {"member": "Ni₂Al₃(10-11)", "rev-vdW-DF2": 0.57, "r²SCAN+rVV10": 0.67, "optB88-vdW": 0.61, "RPBE": 0.09}, {"member": "RhAl(110)", "note": "The minimum just after the top lies 0.30 eV below the products apart, so the way back from there is that much higher.", "rev-vdW-DF2": 0.2, "r²SCAN+rVV10": 0.27, "optB88-vdW": 0.25, "RPBE": 0.04}, {"member": "RuAl(100)", "r²SCAN+rVV10": 1.76, "optB88-vdW": 1.45, "RPBE": 1.27}, {"member": "RuAl(110)", "rev-vdW-DF2": 0.16, "r²SCAN+rVV10": 0.25, "optB88-vdW": 0.21, "RPBE": 0.33}, {"member": "η₂-CuAl(001)", "rev-vdW-DF2": 0.21, "r²SCAN+rVV10": 0.25, "optB88-vdW": 0.2, "RPBE": 0.27}, {"member": "θ-CuAl₂(001)", "rev-vdW-DF2": 0.51, "r²SCAN+rVV10": 0.65, "optB88-vdW": 0.52, "RPBE": 0.21}, {"member": "θ-CuAl₂(101)", "note": "The minimum just after the top lies 0.32 eV below the products apart, so the way back from there is that much higher.", "rev-vdW-DF2": 0.44, "r²SCAN+rVV10": 0.6, "optB88-vdW": 0.47, "RPBE": 0.37}]}]}